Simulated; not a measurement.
{"formula": "MnV4S8", "space_group": "C2/m", "property": "magnetic ground state among collinear orders", "method": {"name": "r²SCAN", "program": "dft", "known_error": "On insulators without a U in our tests, it told rightly whether a magnet has a net moment or is an antiferromagnet in 124 of 135, missed measured ordered moments by 0.4 μB on average, and gave an order to 9 of 22 that really have none. Its competing phases and elements may have used any of our builds. Put on one zero, their energies agreed within 0.13 meV per atom in nine of ten, but about one magnetic run in fifty ended in another state."}, "notes": ["The moments are spins alone, and a site's is that within a sphere whose radius is about 0.4 of its atom's shortest bond.", "A label such as V1 counts that element's sites, in the structure's order."], "caution": "Some of these results are doubtful; see the notes after them.", "values": {"magnetic_order": "antiferromagnetic", "kind_of_order_is_decided_in_this_method": true, "net_moment_μB_per_formula_unit": 0.0, "site_moments_μB": {"Mn": [4.09, -4.09], "V1": [1.36, -1.36], "V2": [1.44, -1.44, 1.25, -1.25], "S1": [0.05, -0.05], "S2": [0.08, -0.08], "S3": [0.07, -0.07]}, "list_of_orders": [{"order": "parallel spins", "energy_meV_per_magnetic_atom": 0}, {"order": "parallel spins on Mn with V1 and V2 opposed", "energy_meV_per_magnetic_atom": 9.7}, {"order": "the ground state's order (spins opposed in none of the V1–V1 pairs at 3.05 Å, half of the Mn–V2 pairs at 3.07 Å, none of the V2–V2 pairs at 3.49 Å and half of the Mn–V1 pairs at 4.46 Å)", "energy_meV_per_magnetic_atom": 11.4}, {"order": "spins opposed in all of the V1–V1 pairs at 3.05 Å, none of the Mn–V2 pairs at 3.07 Å, half of the V2–V2 pairs at 3.49 Å and 1/4 of the Mn–V1 pairs at 4.46 Å", "energy_meV_per_magnetic_atom": 89}]}, "structure": {"cell": {"a": 11.725, "b": 6.782, "c": 8.154, "beta": 134.43}, "sites": [["Mn", "2a", 0, 0, 0], ["V", "4h", 0, 0.2792, 0.5], ["V", "4i", 0.2751, 0, 0.0394], ["S", "4i", 0.0107, 0, 0.3178], ["S", "4i", 0.4487, 0, 0.6604], ["S", "8j", 0.2174, 0.2514, 0.1724]], "relaxed_in": "r²SCAN", "starting_structure": "a calculated one from the Alexandria database"}, "ground_state": {"method": "r²SCAN", "program": "dft", "energy_above_hull_meV_per_atom": 6}, "notes_on_the_results": {"notes": ["By their coarse meshes of k-points, the list's energies can be several meV off.", "The crystal lies 6 meV per atom above another structure of this formula, one built by analogy in space group P-1.", "Spins are opposed in half of the Mn–V2 pairs at 3.01 Å and in none of the V1–V2 pairs at 3.07 Å.", "This is the lowest state found from 21 collinear starts. The list's distances and energies, per Mn or V atom, are from rougher runs with fewer k-points, on the structure relaxed from parallel spins. With the two compared states relaxed and with the full k-points, this state lies 4.2 meV per Mn or V atom below the state whose large Mn spins are parallel. The list leaves out further states, from +27 up.", "In its magnetic order, a distortion shifts atoms by up to 0.04 Å, which is averaged out in the structure that is given. Before that averaging, half of V2 has 6 S at 2.32 to 2.48 Å and half has 6 S at 2.32 to 2.48 Å.", "Calculated moments can open a gap as narrow as this crystal's in one that is really a metal, as r²SCAN's do in TaSe₂, though a real gap may also be wider."]}}